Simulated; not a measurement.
{"formula": "Ba3(AsO4)2", "space_group": "R-3m", "property": "point defect", "of": {"defect": "Cl on O's site", "site": ["O", "6c", 0, 0, 0.3279]}, "method": {"name": "r²SCAN supercell at one k-point, searched from several starting structures in PBEsol, relaxed in VASP, given its energies by single points in our DFT code, corrected for its size, and set against HSE06's band edges", "program": "VASP 6.6.1 for the supercells' structures, with our DFT code for their energies, our DFT code for the band edges and the permittivity, and pydefect 0.10.1 for the correction", "known_error": "Twenty donors' levels were 0.15 eV from measured ones on average, but the seven deeper than 0.1 eV were 0.4 off and the worst 1.4; formation energies were 0.5 eV off for Schottky and Frenkel pairs, nearly all in halides, and a like calculation of neutral oxygen vacancies was 0.8 eV off. All those tests but the oxygen vacancies' had VASP's energies for the supercells, and not our DFT code's. The cells weren't relaxed again in our DFT code, which would usually change the energies only slightly. A capture's relaxation and emission peak are more sensitive to that."}, "notes": ["Charges from +1 to −1 were calculated, in a supercell of 52 atoms whose images lie 9.7 Å apart. There, at one mean-value k-point, away from Γ, VASP relaxed twelve defect structures with PBEsol, and then, with r²SCAN, the best at each charge that the defect held. A relaxation stops, often at its first step in the second functional, once it is predicted to gain under 4 meV more in the first or 8 meV in the second, and that gain is counted. One that runs out of steps may have up to 50 meV left. The size correction (after Kumagai and Oba) uses a static permittivity of 10 to 23 by axis. Of two sites it is on the one that is lowest at a charge of +1, by 0.33 eV in PBEsol. Its other charges were started only there, and on another site its levels may differ.", "The remaining notes are on the crystal's structure and ground state.", "The gap in r²SCAN is typically 20 to 30% too narrow, by our tests."], "caution": "Some of these results are doubtful; see the notes after them.", "structure": {"cell": {"a": 5.783, "c": 21.291}, "sites": [["Ba", "3a", 0, 0, 0], ["Ba", "6c", 0, 0, 0.2061], ["As", "6c", 0, 0, 0.4071], ["O", "6c", 0, 0, 0.3279], ["O", "18h", 0.1595, 0.8405, 0.5659]], "relaxed_in": "r²SCAN", "starting_structure": "a measured one from the Crystallography Open Database"}, "values": {"host_band_gap_eV": 6.28, "stable_charges": [1, -1], "further_charges_may_be_stable": true, "transition_levels": [{"charges": "+1/-1", "above_valence_band_eV": 3.64, "below_conduction_band_eV": 2.64}], "formation_energy_with_fermi_level_at_valence_band_top_eV": {"+1": -1.0, "0": 2.72, "-1": 6.28}, "formation_energy_with_fermi_level_in_mid_gap_eV": 2.14, "growth_for_these_energies": {"favours_the_defect": "most", "chemical_potentials_from_elements_at_0_K_eV": {"Cl": -2.09, "O": -2.15}, "in_equilibrium_with": ["elemental As", "solid Ba₂As₆O₁₁ from the Materials Project", "solid Ba₅(AsO₄)₃Cl from the Materials Project"]}, "capture_of_a_carrier": {"charge_before": -1, "captures": "hole", "zero_phonon_line_eV": 3.55, "relaxation_energy_eV": 1.16, "mean_phonon_energy_meV": 63, "huang_rhys_factor": 18.5, "classical_barrier_to_nonradiative_capture_eV": 1.23, "emission_peak_if_radiative_eV": 2.39, "emission_width_at_300_K_eV": 0.69}}, "ground_state": {"method": "r²SCAN", "program": "our DFT code", "energy_above_hull_meV_per_atom": 0, "magnetic_order": "none"}, "notes_on_the_results": {"notes": ["Aligned by the mean electrostatic potential, HSE06's valence-band top lies 0.82 eV below r²SCAN's, and its conduction-band bottom 0.34 eV above r²SCAN's, whose gap is 5.12 eV with the supercell's settings. Unless it is said below, a deep level stays put while those edges move, so its depth changes by that edge's shift.", "The formation energies and levels are from single points in our DFT code with r²SCAN, at the same k-point, on the structures that VASP relaxed: the perfect cell's and the defect's at charges of +1, 0 and −1. The elements' energies are our DFT code's too, as the chemical potentials are. The structures, the spins, the orbitals that decide which states count and the relaxation that follows a capture are VASP's. So are r²SCAN's own gap and band edges above, and the energy by which the perfect crystal traps a carrier, which therefore compares only roughly with the energies here.", "The level (+1/−1) takes more than one electron at once, but there the charge 0 lies 0.09 eV higher, so near that a negative U isn't shown.", "At a charge of +1, it has 1 As at 2.18 Å and 1 Ba at 2.87 Å, where O had 1 As at 1.69 Å and 1 Ba at 2.59 Å. At a charge of −1, it has 4 Ba at 2.77 to 3.21 Å, 6 O at 2.99 to 3.37 Å and 1 As at 3.17 Å, where O had 1 As at 1.69 Å, 4 Ba at 2.59 to 3.34 Å and 6 O at 2.77 to 3.35 Å, and one As atom has moved 1.4 Å away from the defect's site.", "At a charge of −1 the defect can capture a hole from the valence-band top, which frees 3.55 eV. The atoms then move, by 2.7 amu^½ Å in mass-weighted distance, and give 1.16 eV to phonons, so the emission peaks at 2.39 eV. Of that relaxation, 0.37 eV is the correction for the cell's size, mostly for the ions' polarisation beyond it. The motion and its forces are only those within the cell. By the forces that set off that motion, the phonons' mean energy is 63 meV, and so the Huang–Rhys factor is 19. That makes the band 0.63 eV wide at half its height in the cold, and 0.69 eV at 300 K. The two states' parabolas cross 1.2 eV up, which is the classical barrier to capture without light. Any error in HSE06's gap passes into these energies. This capture is at the level (0/−1), 3.55 eV above the valence-band top and 2.73 eV below the conduction-band bottom. That isn't among the levels above, since the state at a charge of 0 misses being stable by 0.09 eV where it comes nearest. In that state, with one unpaired electron and 78% of the atoms' spin on one As and three O, it has 4 Ba at 2.79 to 3.24 Å, 1 As at 2.98 Å and 6 O at 3.00 to 3.36 Å, where O had 1 As at 1.69 Å, 4 Ba at 2.59 to 3.34 Å and 6 O at 2.77 to 3.35 Å, and one As atom has moved 1.2 Å away from the defect's site. Stiff modes rule the phonons' mean energy, so the Huang–Rhys factor is a lower bound. The hole is taken from its band's edge, though by this method it first traps itself in this crystal, by 0.98 eV, which would lower the zero-phonon line by as much. In our tests in GaN, this method's emission peaks were 0.15 to 0.9 eV too low.", "Cl₂ and O₂ are taken as no richer than at 1000 K and 1 bar, and all else is at 0 K. With the Fermi level less than 1.00 eV above the valence-band top its energy is below zero, so it would form until it had pushed the Fermi level back. The supercell's shape and volume were held, and the strain around this Cl reaches its images, so the formation energies may be too high or too low.", "Only the nearest neighbours are listed, so longer bonds may be left out. HSE06 often makes so wide a gap too narrow, by a few tenths of an eV or, in the widest, by over 2 eV, so levels may lie further from one edge or both than is given, and one just inside the true gap may be missed. The edges' error also passes into the formation energies of charged states, and of those with a shallow or localised carrier."]}, "run_times": {"this_property": ["Our DFT code, r²SCAN single point, 5 runs: from 7 s (13 atoms, 4×4×4 k-mesh) to 35 s (52 atoms, 1 k-point, spin-polarised) on 4 vCPUs, summing to 98 s.", "Our DFT code, HSE06 single point with band energies (13 atoms, 25 k-points, bands at 1 k-point): 20 s on 16 vCPUs (AMD EPYC).", "Our DFT code, r²SCAN single point with band energies (13 atoms, 108 k-points, bands at 4 k-points): 11 s on 4 vCPUs (AMD EPYC).", "Our DFT code, r²SCAN DFPT Γ-point phonons, permittivity and Born charges with their ground state (13 atoms, 4×4×4 k-mesh, further k-points of its own for the field's response): 24 s on 16 vCPUs (AMD EPYC).", "pydefect, finite-size charge corrections, 12 runs: 2 to 4 s each on 4 vCPUs, summing to 28 s.", "Its runs, timed or not, include those on the perfect crystal, and any on an element, but not those behind its hull of competing phases."]}}